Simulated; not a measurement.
{"material": "amorphous SiO₂/largely crystalline HfO₂ with an oxide layer of 75% Zr and 25% Na", "family": "dipole layers between amorphous silica and largely crystalline hafnia", "design": {"dopant": "Zr", "codopant": "Na", "share": 25}, "added_cations_1e14_per_cm2": {"Na": 1.81, "Zr": 5.44}, "method": "Learned potentials made this structure. NEP89 quenched the two films, and PET-MAD relaxed them, and then, with every mass set to 25 u, melted the middle of the stack at 5000 K, held it at 3200 K for 4.5 ps, cooled it to 1400 K in 9 ps and then to 100 K, and relaxed it. r²SCAN at 500 eV (PAW, Γ point, dipole correction) then relaxed it for up to 12 steps, towards 0.12 eV/Å. Atoms tagged 0 stayed where the potentials put them, and those tagged 2 moved as one body. The undoped stacks' and crystalline oxides' values were calculated beforehand in the DFT code, with the same PAW files. A threshold shift is the vacuum step of a blank, which is the same stack with a layer of HfO₂, less this stack's.", "check_against_measurements": "This method missed its check: for six elements, differences between mean shifts were 0.32 V off, where 0.25 was allowed and predicting no change gives 0.44. That supports a large change's direction, and not its size. The other quantities are unchecked. No measured shift was compared for Na. No measured shift was compared for Zr.", "limits": "There is no silicon channel, gate metal or fixed charge, and the layer was put at the interface by hand. The potentials have no explicit long-range electrostatics. PET-MAD's energies favour large dipoles more than r²SCAN's do, so it probably exaggerates differences between layers. The slab's free faces can set its gap. The melt's height is fixed by an assumed volume for each oxide, which the added thickness mostly repeats.", "note": "This is one small glass. Its step scatters from glass to glass by 0.6 to 1.2 V, depending on the layer, so only the mean of many is a prediction. A state's shares are as the DFT code divides it among the atoms, and another division would give other shares.", "zero_of_the_shifts": "The blank only adds HfO₂ to HfO₂, which should shift nothing, yet its vacuum step lies 0.26 ± 0.05 V from that of the stack with no layer, for an unknown cause. So the zero of these shifts is unsure by about that much, and those from the blank were mostly more negative than the measured ones.", "threshold_shift_of_all_cells_V": {"mean": -0.462, "standard_error": 0.076, "cells": 128, "mean_from_the_stack_with_no_layer": -0.198}, "r2SCAN": {"vacuum_step_hafnia_less_silica_eV": -1.87, "slab_gap_eV": 3.892, "highest_filled_state_shares": {"O": 0.93, "Si": 0.01, "Hf": 0.04, "Zr": 0.0, "Na": 0.01}, "lowest_empty_state_shares": {"O": 0.4, "Si": 0.0, "Hf": 0.57, "Zr": 0.02, "Na": 0.0}, "threshold_shift_V": -0.515, "largest_force_left_eV_per_angstrom": 0.095, "dopants": {"Na": {"effective_coordination_number": 3.57, "oxygen_bond_angstrom": 2.318, "share_of_its_oxygens_on_Si": 0.57, "share_of_its_oxygens_on_Hf": 0.57}, "Zr": {"effective_coordination_number": 5.39, "oxygen_bond_angstrom": 2.08, "share_of_its_oxygens_on_Si": 0.47, "share_of_its_oxygens_on_Hf": 0.6}}, "Si_O_Si_bridges": 40, "oxygens_on_one_Si": 16, "O_O_bonds": 0}, "structure_from_the_learned_potentials": {"cell_angstrom": [10.5, 10.5, 29.0], "elements": "O Si Si Si O O O Si O O O Si Si O Si O Si Si Si O Si O O Si O O O Si Si O O O O O Si O O Si O O Si O O O O Si O O Si O O O O Si O Si O O O Si Si O O Si O O O O O O O O Hf O O Hf O O O O Hf O O Hf Hf O Hf O O O Hf O Hf O O O O O Hf O Hf O O O Hf O O Hf O O Hf Hf O O Hf O O O O Hf Hf O O O O Hf O Hf O O Hf O O O Hf O O O Hf O Hf O O Hf Zr O O O Zr O Zr Zr Na O O O O O O O Na O Zr Zr O", "tags": "111000111110010001101110010110011100010110000011001010110000011100100001212122111212211222111112212121112212111121222211221111222212112222221121111111111111111111111", "positions_angstrom": [[8.564, 4.422, 12.369], [2.081, 4.627, 13.575], [6.349, 7.41, 9.18], [1.159, 3.825, 5.988], [6.919, 7.622, 6.004], [6.469, 1.469, 6.225], [9.944, 4.199, 9.94], [9.084, 3.468, 11.161], [10.284, 7.83, 14.182], [9.886, 7.422, 11.711], [1.875, 9.801, 10.564], [8.874, 3.632, 6.314], [10.361, 4.846, 8.489], [4.725, 2.454, 11.867], [3.841, 4.795, 5.792], [1.033, 4.197, 7.575], [7.846, 0.888, 6.903], [7.464, 0.874, 10.05], [3.401, 3.197, 11.246], [4.77, 3.497, 5.393], [8.417, 6.611, 16.622], [7.953, 10.065, 10.879], [4.275, 10.253, 11.52], [8.081, 8.376, 6.888], [1.217, 0.791, 8.225], [10.268, 2.74, 12.045], [1.856, 8.238, 7.406], [9.697, 8.804, 15.303], [0.805, 10.309, 9.49], [8.982, 2.022, 6.607], [10.392, 9.069, 8.858], [0.97, 0.576, 12.85], [5.414, 8.532, 9.913], [0.288, 9.016, 16.415], [2.26, 1.358, 7.122], [3.602, 4.779, 7.391], [3.718, 9.927, 8.616], [0.503, 7.23, 12.863], [2.317, 4.683, 5.2], [7.983, 2.338, 10.615], [0.741, 1.542, 11.575], [7.567, 8.204, 8.447], [1.594, 2.268, 5.974], [10.159, 4.002, 5.362], [4.715, 6.122, 5.47], [6.066, 3.047, 6.276], [2.648, 9.488, 14.734], [5.798, 0.74, 9.936], [0.318, 7.854, 7.881], [0.245, 6.421, 8.655], [2.194, 2.13, 11.06], [8.157, 9.908, 6.347], [1.153, 3.46, 14.259], [4.162, 3.597, 8.334], [1.626, 0.069, 18.299], [4.737, 9.997, 9.899], [7.372, 3.883, 5.752], [3.384, 2.216, 7.935], [7.768, 0.681, 8.488], [3.17, 9.232, 7.239], [5.41, 7.195, 6.48], [3.919, 3.894, 9.883], [7.084, 6.707, 10.414], [4.91, 0.989, 12.527], [5.585, 6.609, 7.995], [2.811, 0.039, 6.346], [1.919, 7.87, 12.554], [9.612, 7.793, 6.76], [8.996, 4.578, 7.636], [4.389, 8.449, 6.548], [5.712, 3.369, 7.848], [7.155, 8.301, 13.146], [4.157, 0.031, 23.372], [1.622, 7.092, 18.316], [5.63, 0.032, 21.987], [0.338, 1.745, 18.689], [2.865, 8.788, 23.744], [8.15, 7.03, 21.792], [6.844, 0.104, 18.129], [9.478, 8.662, 19.752], [3.711, 0.326, 15.735], [8.153, 3.531, 21.793], [1.715, 3.376, 18.267], [4.157, 3.531, 23.374], [6.742, 5.284, 22.278], [6.94, 8.644, 19.857], [9.606, 4.228, 14.178], [5.625, 7.032, 21.984], [0.058, 1.781, 23.795], [0.058, 8.782, 23.797], [5.698, 1.797, 18.066], [1.75, 5.234, 20.098], [8.293, 3.478, 19.666], [6.99, 1.766, 20.088], [9.438, 5.29, 19.862], [2.904, 0.032, 21.786], [5.305, 8.78, 23.8], [1.783, 8.825, 20.156], [9.409, 3.531, 23.375], [8.955, 10.124, 14.724], [1.491, 5.286, 22.273], [1.773, 1.787, 20.202], [4.6, 7.017, 18.074], [9.698, 3.394, 18.186], [1.495, 1.783, 22.271], [0.373, 7.034, 21.982], [6.915, 5.339, 20.09], [6.745, 1.781, 22.28], [4.169, 3.935, 17.732], [9.484, 1.766, 20.138], [3.09, 0.055, 19.653], [8.323, 6.974, 19.654], [5.629, 3.532, 21.987], [9.578, 6.824, 17.789], [1.494, 8.784, 22.27], [0.378, 0.033, 21.981], [0.056, 5.283, 23.797], [5.303, 5.283, 23.8], [0.938, 4.936, 16.463], [3.118, 3.561, 19.694], [9.407, 7.032, 23.374], [8.155, 0.025, 21.794], [4.267, 8.861, 19.741], [9.631, 0.17, 18.182], [4.263, 5.281, 19.955], [8.253, 0.033, 19.641], [2.902, 3.534, 21.79], [9.412, 0.029, 23.373], [8.116, 5.284, 23.748], [8.118, 1.784, 23.749], [0.479, 8.864, 18.384], [2.862, 5.288, 23.743], [5.591, 9.308, 15.897], [4.26, 1.848, 19.538], [6.743, 8.782, 22.277], [2.898, 7.041, 21.788], [0.377, 3.534, 21.982], [2.866, 1.784, 23.743], [4.154, 7.033, 23.372], [5.306, 1.781, 23.8], [3.119, 7.097, 19.659], [6.805, 3.537, 18.165], [8.116, 8.781, 23.75], [5.595, 5.254, 18.456], [2.49, 3.725, 16.242], [8.634, 5.465, 15.552], [3.813, 0.862, 13.687], [3.207, 4.866, 14.704], [2.463, 9.761, 12.737], [6.331, 0.666, 13.216], [5.563, 8.893, 18.088], [8.081, 8.145, 11.421], [0.188, 1.26, 14.881], [2.839, 4.377, 12.174], [7.158, 6.582, 17.717], [4.215, 10.44, 17.81], [8.295, 8.079, 15.897], [5.304, 1.696, 16.131], [0.81, 5.656, 13.242], [2.347, 1.729, 16.103], [6.7, 2.712, 14.628], [10.397, 0.857, 10.366], [6.987, 9.681, 14.499], [0.473, 5.207, 18.384], [8.892, 2.675, 14.821]]}, "structure_after_r2SCAN": {"cell_angstrom": [10.5, 10.5, 29.0], "elements": "O Si Si Si O O O Si O O O Si Si O Si O Si Si Si O Si O O Si O O O Si Si O O O O O Si O O Si O O Si O O O O Si O O Si O O O O Si O Si O O O Si Si O O Si O O O O O O O O Hf O O Hf O O O O Hf O O Hf Hf O Hf O O O Hf O Hf O O O O O Hf O Hf O O O Hf O O Hf O O Hf Hf O O Hf O O O O Hf Hf O O O O Hf O Hf O O Hf O O O Hf O O O Hf O Hf O O Hf Zr O O O Zr O Zr Zr Na O O O O O O O Na O Zr Zr O", "tags": "111000111110010001101110010110011100010110000011001010110000011100100001212122111212211222111112212121112212111121222211221111222212112222221121111111111111111111111", "positions_angstrom": [[8.456, 4.491, 12.335], [1.811, 4.693, 13.446], [6.336, 7.417, 9.158], [1.159, 3.825, 5.988], [6.919, 7.622, 6.004], [6.469, 1.469, 6.225], [9.934, 4.231, 9.949], [8.98, 3.544, 11.138], [9.746, 7.676, 13.922], [9.611, 7.44, 11.452], [1.816, 9.825, 10.499], [8.874, 3.632, 6.314], [10.361, 4.846, 8.489], [4.514, 2.492, 11.904], [3.841, 4.795, 5.792], [1.033, 4.197, 7.575], [7.846, 0.888, 6.903], [7.397, 0.968, 10.023], [3.248, 3.26, 11.213], [4.77, 3.497, 5.393], [7.705, 6.581, 16.384], [7.828, 10.184, 10.92], [4.198, 10.266, 11.441], [8.081, 8.376, 6.888], [1.217, 0.791, 8.225], [10.077, 2.691, 11.996], [1.856, 8.238, 7.406], [9.22, 8.688, 15.043], [0.735, 10.33, 9.441], [8.982, 2.022, 6.607], [10.392, 9.069, 8.858], [0.807, 0.527, 12.702], [5.498, 8.623, 9.9], [-0.197, 8.821, 16.166], [2.26, 1.358, 7.122], [3.602, 4.779, 7.391], [3.718, 9.927, 8.616], [0.149, 7.181, 12.65], [2.317, 4.683, 5.2], [7.873, 2.451, 10.534], [0.589, 1.57, 11.49], [7.567, 8.204, 8.447], [1.594, 2.268, 5.974], [10.159, 4.002, 5.362], [4.715, 6.122, 5.47], [6.066, 3.047, 6.276], [2.239, 9.373, 14.565], [5.732, 0.849, 9.879], [0.318, 7.854, 7.881], [0.245, 6.421, 8.655], [2.028, 2.214, 11.002], [8.157, 9.908, 6.347], [0.942, 3.43, 14.042], [4.162, 3.597, 8.334], [0.948, -0.054, 18.015], [4.745, 10.058, 9.864], [7.372, 3.883, 5.752], [3.384, 2.216, 7.935], [7.768, 0.681, 8.488], [3.17, 9.232, 7.239], [5.41, 7.195, 6.48], [3.861, 3.916, 9.871], [6.973, 6.687, 10.415], [4.688, 1.007, 12.496], [5.585, 6.609, 7.995], [2.811, 0.039, 6.346], [1.57, 7.83, 12.414], [9.612, 7.793, 6.76], [8.996, 4.578, 7.636], [4.389, 8.449, 6.548], [5.712, 3.369, 7.848], [6.666, 8.352, 13.018], [3.386, -0.109, 23.078], [0.908, 6.914, 18.03], [4.859, -0.108, 21.693], [-0.379, 1.612, 18.366], [2.094, 8.649, 23.45], [7.379, 6.891, 21.498], [6.191, -0.053, 17.906], [8.752, 8.538, 19.504], [3.212, 0.242, 15.547], [7.382, 3.392, 21.499], [0.993, 3.291, 17.936], [3.386, 3.392, 23.08], [5.971, 5.145, 21.984], [6.203, 8.5, 19.631], [9.332, 4.305, 14.26], [4.854, 6.893, 21.69], [-0.713, 1.642, 23.501], [-0.713, 8.643, 23.503], [5.028, 1.654, 17.906], [0.99, 5.078, 19.808], [7.574, 3.364, 19.379], [6.254, 1.649, 19.803], [8.715, 5.171, 19.579], [2.133, -0.107, 21.492], [4.534, 8.641, 23.506], [1.039, 8.679, 19.862], [8.638, 3.392, 23.081], [8.549, 10.046, 14.492], [0.72, 5.146, 21.978], [1.006, 1.682, 19.894], [3.86, 6.878, 17.818], [8.982, 3.281, 17.92], [0.724, 1.644, 21.977], [-0.398, 6.895, 21.688], [6.181, 5.23, 19.799], [5.974, 1.642, 21.986], [3.491, 3.761, 17.512], [8.748, 1.621, 19.807], [2.384, -0.067, 19.377], [7.593, 6.864, 19.397], [4.858, 3.393, 21.693], [8.862, 6.732, 17.556], [0.723, 8.644, 21.976], [-0.392, -0.106, 21.687], [-0.715, 5.144, 23.503], [4.532, 5.143, 23.506], [0.089, 4.762, 16.083], [2.379, 3.433, 19.408], [8.636, 6.893, 23.08], [7.384, -0.114, 21.5], [3.52, 8.719, 19.47], [8.959, -0.01, 17.894], [3.53, 5.142, 19.691], [7.576, -0.12, 19.37], [2.131, 3.394, 21.496], [8.641, -0.11, 23.079], [7.345, 5.145, 23.454], [7.347, 1.644, 23.455], [-0.213, 8.734, 18.138], [2.091, 5.148, 23.449], [5.047, 9.162, 15.753], [3.521, 1.724, 19.338], [5.972, 8.643, 21.983], [2.127, 6.902, 21.494], [-0.394, 3.395, 21.688], [2.095, 1.645, 23.449], [3.383, 6.894, 23.078], [4.535, 1.642, 23.506], [2.391, 6.953, 19.371], [6.117, 3.437, 17.901], [7.345, 8.642, 23.456], [4.862, 5.138, 18.185], [1.844, 3.615, 15.992], [7.886, 5.392, 15.366], [3.512, 0.765, 13.556], [2.742, 4.989, 14.732], [2.26, 9.678, 12.558], [6.077, 0.733, 13.238], [4.889, 8.732, 17.851], [7.807, 8.241, 11.405], [-0.242, 1.143, 14.544], [2.706, 4.469, 12.127], [6.418, 6.601, 17.444], [3.596, 10.358, 17.608], [7.764, 8.044, 15.646], [4.837, 1.568, 15.952], [0.5, 5.629, 13.074], [1.824, 1.63, 15.875], [6.457, 2.717, 14.714], [10.294, 0.87, 10.263], [6.535, 9.635, 14.444], [-0.284, 5.079, 18.091], [8.682, 2.683, 14.782]]}, "run_times": ["melt and quench of 2 cells with the learned potential PET-MAD, 64 runs (165 atoms): 2,110 to 6,546 s each on 4 vCPUs (AMD EPYC, Intel Xeon).", "r²SCAN relaxation, 128 runs (165 atoms): 109 to 1,124 s each on 16 vCPUs (AMD EPYC, Intel Xeon).", "HSE06 single point, 4 runs (165 atoms): 453 to 757 s each on 16 vCPUs (AMD EPYC)."]}